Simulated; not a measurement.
{"formula": "BaTm2S4", "space_group": "Pnma", "property": "band gap", "method": {"name": "HSE06, without phonons or spin–orbit coupling", "program": "our DFT code", "known_error": "In our tests on six semiconductors with 4f electrons in the core, HSE06's gap was narrower than the measured one, mostly an edge of absorption, by 0.35 eV on average and by up to 0.6."}, "notes": ["Real 4f levels can lie within the gap, and absorb light below it.", "The remaining notes are on the crystal's structure and ground state.", "Tm is calculated as trivalent, with its 4f electrons held in the core, so their moment and levels are left out. Its PAW file is pslibrary's, regenerated with an added f projector that was set by agreement with VASP.", "Tm's empty 4f level may really lie below the conduction band, and narrow the gap."], "values": {"band_gap_eV": 2.59, "gap_type": "direct", "valence_top_at": "Γ", "conduction_bottom_at": "Γ", "least_direct_gap_eV": 2.59}, "structure": {"cell": {"a": 12.129, "b": 3.967, "c": 14.312}, "sites": [["Ba", "4c", 0.2415, 0.25, 0.1628], ["Tm", "4c", 0.0655, 0.25, 0.3916], ["Tm", "4c", 0.079, 0.25, 0.899], ["S", "4c", 0.0819, 0.25, 0.5764], ["S", "4c", 0.2933, 0.25, 0.8405], ["S", "4c", 0.3771, 0.25, 0.5232], ["S", "4c", 0.4768, 0.25, 0.283]], "relaxed_in": "r²SCAN+rVV10", "starting_structure": "a calculated one from the Materials Project"}, "ground_state": {"method": "r²SCAN+rVV10", "program": "our DFT code", "energy_above_hull_meV_per_atom": 0, "band_gap_eV": 2.04, "magnetic_order_without_4f_moments": "none"}, "run_times": {"this_property": ["Our DFT code, HSE06 single point with band energies (28 atoms, 12 k-points, bands at 2 k-points): 4.4 min on 32 vCPUs (AMD EPYC)."]}}